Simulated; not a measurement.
{"formula": "K3Ag3ZnF8", "space_group": "R-3m", "property": "Bader charges", "method": {"name": "r²SCAN, with Bader's analysis of the density", "program": "our DFT code", "known_error": "In our tests on over 100 crystals, our DFT code's and VASP's mean charges of an element differed by 0.01 e in the median, and by about 0.3 e at most, in perchlorates, where our DFT code's match a calculation with all the electrons."}, "notes": ["A Bader charge is not an oxidation state: in a salt it's usually smaller, and in an alloy it also counts how the atoms share the space.", "Our own script averages the atoms' charges, and gives any maximum of the density on a bond between two like atoms of a non-metal or metalloid to those atoms.", "The remaining notes are on the crystal's structure and ground state.", "r²SCAN puts Cu's and Ag's filled d levels too high, so such a compound's gap is typically 1 to 2 eV too narrow, and can close."], "values": {"mean_charges_e": {"K": 0.88, "Ag": 0.75, "Zn": 1.49, "F": -0.8}, "mean_basin_volumes_Å3": {"K": 18.5, "Ag": 20.5, "Zn": 8.6, "F": 14.4}}, "structure": {"cell": {"a": 7.011, "c": 17.941}, "sites": [["K", "9d", 0.5, 0, 0.5], ["Ag", "9e", 0.5, 0, 0], ["Zn", "3a", 0, 0, 0], ["F", "6c", 0, 0, 0.2552], ["F", "18h", 0.139, 0.861, 0.065]], "relaxed_in": "r²SCAN", "starting_structure": "a calculated one from the Alexandria database"}, "ground_state": {"method": "r²SCAN", "program": "our DFT code", "energy_above_hull_meV_per_atom": 63, "magnetic_order": "none"}, "notes_on_the_results": {"notes": ["The basins leave out 6% of the cell, where the density is under 0.001 electrons per bohr³.", "The remaining notes are on the crystal's structure and ground state.", "The crystal's relaxation began in space group C2/m with 15 atoms in the primitive cell, and ended within 0.03 Å of the higher symmetry of space group R-3m."]}, "run_times": {"this_property": ["Our DFT code, r²SCAN single point with Bader charges (15 atoms, 196 k-points): 28 s on 4 vCPUs (Intel Xeon)."]}}